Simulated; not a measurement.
{"formula": "TiNb4In", "space_group": "Cmmm", "property": "surface energy and work function", "of": {"face": "(1 1 0)", "terminations": ["In, with Nb at 0.77 Å beneath it as cut", "Nb, with Nb at 0.71 Å and Ti at 1.42 Å beneath it as cut"]}, "method": {"name": "r²SCAN on a slab", "program": "dft", "known_error": "In our r²SCAN tests on four faces of Fe and Ni, work functions were 0.25 to 1.0 eV too low, and Fe's mean surface energy matched measurement; other magnets' are untested."}, "notes": ["The slab was started in the crystal's magnetic order, and no other was tried at the face.", "The surface stress is rough: in our test on one face of a metal, it went from 0.8 to 1.9 N/m with the mesh and the thickness.", "The moments are sizes, for each element's outermost atoms, however deep those lie. Each is within a sphere whose radius is about 0.4 of its atom's shortest bond, so a change in that bond at the face changes the value by that alone.", "The cut breaks 24.0 Nb–Nb (2.88 to 3.36 Å), 16.0 Nb–In (2.98 to 3.22 Å), 8.0 Ti–In (2.87 Å) and 8.0 Ti–Nb (3.36 Å) bonds per nm², for the two new faces together.", "The slab's two sides differ, so its energy and stress are their means, and any pair of numbers is in the order of the terminations.", "The slab is bare and stoichiometric. A learned potential (PET-OMat) chose its cut and starting positions, from which r²SCAN relaxed it, with its middle held. A reconstruction may have been missed, and no other thickness was tried."], "caution": "The crystal's structure or ground state is in some doubt; see the notes after the results.", "values": {"mean_surface_energy_J_per_m2": 2.18, "work_function_eV": [4.36, 3.89], "mean_tensile_surface_stress_averaged_over_directions_N_per_m": 2.1, "outer_atoms_move_out_from_slab_middle_A": [{"In": 0.01}, {"Nb": -0.22}], "moment_within_spheres_of_topmost_atoms_μB": [{"Ti": 0.51}, {"Ti": 1.0}], "their_moment_within_spheres_in_the_crystal_μB": [{"Ti": 0.31}, {"Ti": 0.31}]}, "structure": {"cell": {"a": 4.612, "b": 13.853, "c": 3.426}, "sites": [["Ti", "2a", 0, 0, 0], ["Nb", "4i", 0, 0.3239, 0], ["Nb", "4j", 0, 0.162, 0.5], ["In", "2c", 0.5, 0, 0.5]], "relaxed_in": "r²SCAN", "starting_structure": "a calculated one from the Alexandria database", "slab": {"atoms": 36, "thickness_A": 13.1, "surface_cell": {"a": 6.85, "b": 7.3, "gamma": 90.0}}}, "ground_state": {"method": "r²SCAN", "program": "dft", "energy_above_hull_meV_per_atom": 1, "magnetic_order": "antiferromagnetic", "kind_of_order_is_decided_in_this_method": false}, "notes_on_the_results": {"notes": ["Another cut of this face gives 2.17 J/m².", "The remaining notes are on the crystal's structure and ground state.", "The magnetic order is undecided, since the lowest states are too close to rank with confidence. Only some starts reach its moments, and DFT often gives such a metal moments that the real one lacks, so this one's may not be real."]}, "run_times": {"this_property": ["The learned potential PET-OMat, first guess at the structure, which DFT may not use (12 atoms): 16 s on 4 vCPUs (AMD EPYC).", "The learned potential PET-OMat, screening and relaxations of candidate slabs, 3 runs (at most 96 atoms): from 40 s (1 face) to 2.8 min (13 faces) on 16 vCPUs, summing to 4.2 min.", "r²SCAN relaxation in a fixed cell (24 atoms, 49 k-points, spin-polarised, cell with vacuum, 5 steps): 2.1 min on 16 vCPUs (AMD EPYC).", "r²SCAN single point, 2 runs (spin-polarised): 48 s (12 atoms, 10×10×10 k-mesh) and 3.3 min (24 atoms, 100 k-points, cell with vacuum) on 16 vCPUs (AMD EPYC).", "r²SCAN relaxation in a fixed cell, 2 runs (spin-polarised, cell with vacuum, 6 steps): 6.1 min (36 atoms, 30 k-points) and 7.7 min (72 atoms, 18 k-points) on 16 vCPUs (Intel Xeon).", "r²SCAN relaxation in a fixed cell (36 atoms, 20 k-points, spin-polarised, cell with vacuum, 6 steps): 10 s on one H100 GPU.", "r²SCAN single point, 5 runs (spin-polarised): from 1.8 min (12 atoms, 912 k-points) to 13 min (72 atoms, 32 k-points, cell with vacuum) on 16 vCPUs (Intel Xeon), summing to 29 min.", "r²SCAN single point (24 atoms, 480 k-points, spin-polarised): 9 s on one H100 GPU.", "Together these used 14 vCPU-hours and 19 s of an H100.", "These runs were for 4 cuts of its faces together."]}}